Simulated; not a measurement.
{"formula": "Ag3PS4", "space_group": "Pmn2_1", "property": "point defect", "of": {"defect": "F on S's site", "site": ["S", "4b", 0.2202, 0.6577, 0.5694]}, "method": {"name": "HSE06 supercell at one k-point, with the atoms held where r²SCAN left them after a search in PBEsol, and corrected for its size", "program": "VASP 6.6.1, with our DFT code for the band gap and the permittivities, and pydefect 0.10.1 for the correction", "known_error": "Twenty donors' levels were 0.13 eV from measured ones on average, but the eight deeper than 0.1 eV were 0.3 off and the worst 1.2."}, "notes": ["Only the nearest neighbours are listed, so longer bonds may be left out.", "The remaining notes are on the crystal's structure and ground state.", "r²SCAN puts Cu's and Ag's filled d levels too high, so such a compound's gap is typically 0.6 to 1.1 eV too narrow, and can close."], "caution": "Some of these results are doubtful; see the notes after them.", "values": {"host_band_gap_eV": 2.24, "stable_charges": null, "transition_levels": [{"charges": "+1/-1", "above_valence_band_eV": null, "below_conduction_band_eV": null}]}, "structure": {"cell": {"a": 7.64, "b": 6.902, "c": 6.518}, "sites": [["Ag", "2a", 0, 0.1469, 0], ["Ag", "4b", 0.2245, 0.3006, 0.4476], ["P", "2a", 0, 0.806, 0.4711], ["S", "2a", 0, 0.0776, 0.6022], ["S", "2a", 0, 0.8084, 0.157], ["S", "4b", 0.2202, 0.6577, 0.5694]], "relaxed_in": "r²SCAN", "starting_structure": "a measured one from the Crystallography Open Database"}, "ground_state": {"method": "r²SCAN", "program": "our DFT code", "energy_above_hull_meV_per_atom": 0, "magnetic_order": "none"}, "notes_on_the_results": {"notes": ["Charges from +1 to −1 were calculated, in a supercell of 48 atoms whose images lie 9.5 Å apart. There, at one mean-value k-point, away from Γ, VASP relaxed eleven defect structures with PBEsol, and then, with r²SCAN, the best at each charge that the defect held. A relaxation stops, often at its first step in the second functional, once it is predicted to gain under 4 meV more in the first or 8 meV in the second, and that gain is counted. One that runs out of steps may have up to 50 meV left. The size correction (after Kumagai and Oba) uses a static permittivity of 8.8 to 9.7 by axis. Of three sites it is on the one that is lowest at a charge of +1, by 0.00 and 0.09 eV in PBEsol. Its other charges were started only there, and on another site its levels may differ.", "VASP then ran HSE06 on three of the defect's structures and on the perfect cell, with the atoms held. Those are the states that were stable in r²SCAN or might become so, and the hybrid hasn't tested any other charge. The valence-band top is the perfect cell's highest level, moved by r²SCAN's step from its k-point to the true top, and the gap of 2.2 eV is HSE06's by our DFT code.", "As the Fermi level rises through the gap, the defect's charge seems to go from +1 to −1. (+1/−1) isn't settled: at a charge of 0, the search for a trapped electron found only one that has at most a quarter of its orbital on any one atom, and whose depth this method can't give. Whatever that state's energy, the charges +1 and −1 cross 1.71 eV above the valence-band top and 0.53 eV below the conduction-band bottom, so the donor level is at least that deep. The charge of −1 may not be stable at all, since the state at a charge of 0 may lie lower.", "Counting from the valence-band top, the study from r²SCAN's energies, in the same gap, has (+1/−1) at 1.58 eV.", "At a charge of +1, it has 1 P at 1.59 Å, where S had 1 P at 2.07 Å and 3 Ag at 2.52 to 2.59 Å, and lies 0.7 Å off the site, and 2 Ag atoms have moved 0.8 to 1.0 Å away from the defect's site. At a charge of −1, it has 3 Ag at 2.27 to 2.37 Å, where S had 1 P at 2.07 Å and 3 Ag at 2.52 to 2.59 Å, and lies 1.2 Å off the site.", "At a charge of −1 at least one starting structure didn't settle, or rearranged the whole cell, and is left out.", "These further numbers aren't settled. By HSE06's own states, at +1, 0 and −1, (+1/0) lies 0.27 eV inside the conduction band."]}, "run_times": {"this_property": ["Our DFT code, r²SCAN single point (16 atoms, 36 k-points): 15 s on 4 vCPUs (AMD EPYC).", "Our DFT code, HSE06 single point (16 atoms, 36 k-points): 75 s on 16 vCPUs (AMD EPYC).", "Our DFT code, r²SCAN single point with band energies (16 atoms, 54 k-points, bands at 4 k-points): 18 s on 4 vCPUs (AMD EPYC).", "Our DFT code, r²SCAN DFPT Γ-point phonons, permittivity and Born charges with their ground state (16 atoms, 48 k-points, further k-points of its own for the field's response): 1.9 min on 16 vCPUs (AMD EPYC).", "pydefect, finite-size charge corrections, 15 runs: 2 to 3 s each on 4 vCPUs, summing to 32 s.", "Its runs, timed or not, include those on the perfect crystal, and the semilocal search for the defect's structures."]}}